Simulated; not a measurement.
{"formula": "SrAgAlF6", "space_group": "P-31c", "property": "point defect", "of": {"defect": "F vacancy"}, "method": {"name": "r²SCAN supercell at one k-point, searched from several starting structures in PBEsol, corrected for its size, and set against HSE06's band edges", "program": "VASP 6.6.1, with our DFT code for the band edges and the permittivity, and pydefect 0.10.1 for the correction", "known_error": "Seven anion vacancies' levels were 0.6 eV from measured ones on average; formation energies were 0.5 eV off for Schottky and Frenkel pairs, nearly all in halides, and a like calculation of neutral oxygen vacancies was 0.8 eV off."}, "notes": ["Only the nearest neighbours are listed, so longer bonds may be left out.", "The remaining notes are on the crystal's structure and ground state.", "r²SCAN puts Cu's and Ag's filled d levels too high, so such a compound's gap is typically 1 to 2 eV too narrow, and can close."], "caution": "Some of these results are doubtful; see the notes after them.", "structure": {"cell": {"a": 5.661, "c": 9.487}, "sites": [["Ag", "2c", "1/3", "2/3", 0.25], ["Sr", "2b", 0, 0, 0], ["Al", "2d", "2/3", "1/3", 0.25], ["F", "12i", 0.0791, 0.3972, 0.6395]], "relaxed_in": "r²SCAN", "starting_structure": "a calculated one from the Open Quantum Materials Database"}, "values": {"stable_charges": null, "transition_levels": null, "formation_energy_with_fermi_level_at_valence_band_top_eV": null, "formation_energy_with_fermi_level_in_mid_gap_eV": null}, "ground_state": {"method": "r²SCAN", "program": "our DFT code", "energy_above_hull_meV_per_atom": 45, "magnetic_order": "none"}, "notes_on_the_results": {"notes": ["By its imaginary polar vibration the perfect crystal would distort at 0 K, and these numbers are for the undistorted form.", "Charges from +1 to −1 were calculated, in a supercell of 54 atoms whose images lie 9.8 Å apart. There, at one mean-value k-point, away from Γ, VASP relaxed five defect structures with PBEsol, and then, with r²SCAN, the best at each charge that the defect held. A relaxation stops, often at its first step in the second functional, once it is predicted to gain under 4 meV more in the first or 8 meV in the second, and that gain is counted. One that runs out of steps may have up to 50 meV left. The size correction (after Kumagai and Oba) uses a static permittivity taken as 7 to 37 by axis. In our DFT code's perturbation theory with r²SCAN a polar vibration is imaginary, at 47i cm⁻¹, so the crystal has no static permittivity of its own, and that vibration is taken as real and very soft.", "The band edges are HSE06's, by our DFT code, 5.1 eV apart. Aligned by the mean electrostatic potential, HSE06's valence-band top lies 1.12 eV below r²SCAN's, and its conduction-band bottom 0.51 eV above r²SCAN's, whose gap is 3.49 eV with the supercell's settings. Unless it is said below, a deep level stays put while those edges move, so its depth changes by that edge's shift.", "The defect's levels aren't settled, since at a charge of 0 and −1 the whole cell rearranged. Started from the same rearrangement, the perfect supercell gains nothing that matters in PBEsol, so the rearrangement is the defect's own, and reaches too far for this cell.", "The study goes on without counting those runs of the defect, so none of the numbers below is settled. That leaves no calculated state at a charge of −1, though one there may be stable. It may lie far lower, so any formation energy below may be far too high, and any charge beyond those that were calculated is a guess. As the Fermi level rises through the gap, the defect's charge goes from +1 to 0. (+1/0) lies 2.74 eV above the valence-band top and 2.38 eV below the conduction-band bottom: its electron traps itself on a single Ag (one with 5 F neighbours). That comes from the closed shell's own orbital, counted from the band edge, which avoids the self-interaction that spreads such a carrier. This level moves with that edge, so HSE06's shift is no part of its depth.", "At a charge of +1, one F atom nearby moves 1.2 Å, to lie between two empty sites, and then has 1 Al at 1.77 Å. At a charge of 0 the defect has the trapped electron. 61% of its orbital is on one Ag. The Ag's 5 bonds to F, of 2.35 to 2.44 Å, lengthen by between 0.03 and 0.81 Å. The Ag moves 0.84 Å relative to those neighbours.", "Formation energy, not settled: 2.27 eV with the Fermi level in mid-gap (−0.29 eV at the valence-band top and 2.45 eV at the conduction-band bottom), under the conditions of growth that favour the defect most, with a chemical potential, counted from the element at 0 K, of −2.14 eV for F, in equilibrium with solid SrF₂ from the Materials Project, solid Ag₂AlF₅ from Alexandria, solid SrAlF₅ from the Materials Project and solid Ag₅F₄ from our own calculations. Under the conditions that favour it least, it costs 0.41 eV more. Where the energy is below zero, the defect would form until it had moved the Fermi level. These energies put the crystal 45 meV per atom above its competing phases of other formulas, so it is taken as level with them, which narrows the chemical potentials' range or fixes them.", "At a charge of 0 the defect can capture a hole from the valence-band top, which frees 2.74 eV. Its luminescence isn't settled, since its levels aren't, so these numbers are only for information. The atoms then move, by 17.4 amu^½ Å in mass-weighted distance, and give 2.13 eV to phonons, so the emission peaks at 0.60 eV. Of that relaxation, 0.75 eV is the correction for the cell's size, mostly for the ions' polarisation beyond it. The motion and its forces are only those within the cell. By the forces that set off that motion, the phonons' mean energy is 35 meV, and so the Huang–Rhys factor is 61. That makes the band 0.64 eV wide at half its height in the cold, and 0.84 eV at 300 K. The two states' parabolas cross 0.04 eV up, which is the classical barrier to capture without light. Any error in HSE06's gap passes into these energies.", "These further numbers aren't settled. States at a charge of 0 and −1 aren't counted, since the whole cell rearranged. If they are counted, then by r²SCAN's own states, at +1, 0 and −1, without the trapped one, (+1/−1) lies 1.96 eV below the conduction-band bottom, and the uncounted state at a charge of 0 misses being stable by 0.42 eV."]}, "run_times": {"this_property": ["Our DFT code, r²SCAN single point (18 atoms, 48 k-points): 10 s on 4 vCPUs (Intel Xeon).", "Our DFT code, HSE06 single point (18 atoms, 32 k-points): 31 s on 16 vCPUs (Intel Xeon).", "Our DFT code, r²SCAN single point with band energies (18 atoms, 75 k-points, bands at 4 k-points): 10 s on 4 vCPUs (Intel Xeon).", "Our DFT code, r²SCAN DFPT Γ-point phonons, permittivity and Born charges with their ground state (18 atoms, 48 k-points, further k-points of its own for the field's response): 83 s on 16 vCPUs (Intel Xeon).", "pydefect, finite-size charge corrections, 8 runs: 2 to 3 s each on 4 vCPUs, summing to 17 s.", "Its runs, timed or not, include those on the perfect crystal, and any on an element, but not those behind its hull of competing phases."]}}